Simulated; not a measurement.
{"formula": "MgMnO(AsO4)", "space_group": "P2_12_12_1", "property": "refractive index and optical absorption", "method": {"name": "r²SCAN+U by independent particles, moved to HSE06's gap, without excitons, local fields, phonons or spin–orbit coupling", "program": "dft", "known_error": "We have no test on magnets, and in our tests on 54 other crystals with direct gaps over 1.2 eV, it missed the refractive index measured below the gap by 3% on average."}, "notes": ["In a magnet one shift for all transitions is crude, and those within an ion's own shell, which colour many such crystals, are missing.", "The onsets share the error of HSE06's gap. In our tests on 44 magnetic insulators of 3d metals, HSE06 missed the measured gap, mostly an edge of absorption, by 0.7 eV on average, and was usually too wide.", "Coordinates of k are in the reciprocal axes of the conventional cell.", "The remaining notes are on the crystal's structure and ground state.", "In our tests on oxides, the gap in r²SCAN with a U missed measured ones by 0.5 eV on average, and was about as often too wide as too narrow.", "r²SCAN+U can choose the wrong magnetic order, or give one to a crystal that really has none."], "structure": {"cell": {"a": 5.948, "b": 8.15, "c": 8.43}, "sites": [["Mg", "4a", 0.1147, 0.1607, 0.3169], ["Mn", "4a", 0.2444, 0.7522, 0.4944], ["As", "4a", 0.0103, 0.0812, 0.6828], ["O", "4a", 0.0048, 0.1515, 0.0959], ["O", "4a", 0.0121, 0.3887, 0.8953], ["O", "4a", 0.0549, 0.2141, 0.5366], ["O", "4a", 0.2314, 0.6326, 0.7248], ["O", "4a", 0.2294, 0.0642, 0.8114]], "relaxed_in": "r²SCAN+U (U = 1.7 eV on Mn)", "starting_structure": "a calculated one from the Materials Project"}, "values": {"refractive_index_at_long_wavelengths": 1.82, "electronic_permittivity": 3.3, "refractive_index_at_589_nm": 1.87, "refractive_index_at_589_nm_by_polarisation": {"along a": 1.97, "along b": 1.8, "along c": 1.83}, "birefringence_at_long_wavelengths": 0.143, "birefringence_at_589_nm": 0.169, "abbe_number": 19, "onset_of_direct_absorption_at_1_per_μm_eV": 3.36, "onset_above_band_gap_eV": 0.54, "onset_of_direct_absorption_at_10_per_μm_eV": 3.65, "direct_absorption_at_589_nm_per_μm": 0, "efficiency_of_an_ideal_solar_cell_0.5_μm_thick_by_direct_absorption_percent": 2.4}, "ground_state": {"method": "r²SCAN+U", "program": "dft", "energy_above_hull_meV_per_atom": 79, "magnetic_order": "ferromagnetic"}, "notes_on_the_results": {"notes": ["Every transition is moved up by 1.47 eV, which makes the least direct gap 2.98 eV, as in HSE06. The band gap in HSE06 is 2.82 eV, and without phonons nothing is absorbed between the two.", "The transition across r²SCAN+U's least direct gap, at the zone-boundary point k = (0.5, 0, 0.5), is weak: its Kane energy 2|p|²/m is 0.01 eV, as a mean over polarisations (0.00 along a, 0.03 along b and 0.00 along c). Several states lie at each end, and the Kane energy is summed over those at one end. The first transition at that point whose mean Kane energy is 1 eV or more lies 1.38 eV higher.", "Direct absorption that is under 1 per μm, but can still matter in a thick piece, begins at the least direct gap of 2.98 eV.", "Some polarisation reaches 1 per μm at 3.27 eV, and at 3.43 eV all of them do, a spread of 0.16 eV. By axis, it is first reached at 3.37 eV along a, 3.27 eV along b and 3.43 eV along c.", "Up to 10 eV, the mean ε₂, smoothed by 0.1 eV, has peaks of 1.2 at 3.7 eV, 1.7 at 4.6 eV, 2.7 at 7.2 eV and 2.5 at 8.8 eV.", "Sunlight (AM1.5G) offers 3.0 mA/cm² above the band gap of 2.82 eV, of which a film 500 nm thick on a mirror, with no reflection at its front, absorbs 1.0 by direct transitions. With only the radiative loss of a perfect absorber with that gap, a film's efficiency would be 2.4%.", "The remaining notes are on the crystal's structure and ground state.", "The gap depends on the magnetic order: on the k-points of the final runs in r²SCAN+U, an order with opposed spins at +0.9 meV per Mn has a gap about 0.4 eV wider than the given order's."]}, "run_times": {"this_property": ["HSE06 single point (32 atoms, 16 k-points, spin-polarised): 67 s on 16 vCPUs (AMD EPYC).", "r²SCAN+U single point with independent-particle optics (32 atoms, 128 k-points, 259 bands, k·p interpolation between the k-points, spin-polarised): 2.7 min on 16 vCPUs (AMD EPYC).", "r²SCAN+U single point with independent-particle optics (32 atoms, 128 k-points, 1 k-point for the optics, 65 empty bands, spin-polarised): 2.1 min on 16 vCPUs (AMD EPYC).", "Together these used 96 vCPU-minutes."]}}